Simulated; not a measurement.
{"formula": "Mn3Ni", "space_group": "P6_3/mmc", "property": "plasma frequency and Fermi velocity", "method": {"name": "r²SCAN", "program": "The DFT code and BoltzTraP2 26.3.1", "known_error": "In our tests on 28 metals, its plasma frequencies missed the measured ones by 13% in the median and were mostly too high, most of all in the magnets Fe and FeSn, at 1.7 and 2.6 times the measured."}, "notes": ["BoltzTraP2 interpolated the bands from 869 irreducible k-points. The sums over the Fermi surface are at 300 K, without spin–orbit coupling. The plasma frequency is Drude's, unscreened. All electrons are taken to have one mean free path λ, which isn't calculated. Correlations that make electrons heavier are left out.", "These are the figures of the magnetic order that is given, and can change much with that order.", "The remaining notes are on the crystal's structure and ground state.", "r²SCAN can give a metal moments that are too large, or that the real one lacks, and can choose the wrong order.", "r²SCAN's large moments on Mn made several metals' volumes over 5% too large in our tests."], "caution": "The crystal's structure or ground state is in some doubt; see the notes after the results.", "structure": {"cell": {"a": 5.273, "c": 4.309}, "sites": [["Mn", "6h", 0.8291, 0.6582, 0.25], ["Ni", "2c", "1/3", "2/3", 0.25]], "relaxed_in": "r²SCAN", "starting_structure": "a calculated one from the Open Quantum Materials Database"}, "values": {"plasma_frequency_eV": 3.44, "rms_fermi_velocity_1e5_m_per_s": 3.67, "resistivity_times_mean_free_path_1e-16_ohm_m2": 16.6, "lowest_plasma_frequency_eV": 2.96, "highest_plasma_frequency_eV": 4.24, "resistivity_times_mean_free_path_along_best_axis_1e-16_ohm_m2": 11.3, "resistivity_times_mean_free_path_along_worst_axis_1e-16_ohm_m2": 21.7, "spin_polarisation_of_current_percent": 11}, "ground_state": {"method": "r²SCAN", "program": "dft", "energy_above_hull_meV_per_atom": 22, "magnetic_order": "ferrimagnetic"}, "notes_on_the_results": {"notes": ["The plasma frequency is 2.96 eV in the ab plane and 4.24 along c, with a root mean square of 3.44.", "The resistivity times λ is 21.7 × 10⁻¹⁶ Ω m² in the ab plane and 11.3 along c, with a harmonic mean of 16.6.", "The mean plasma frequency is 2.56 eV for the majority spin and 2.29 eV for the minority spin, which add in squares. In these sums the two spins have 0.13 and 0.31 states per eV and atom, with root-mean-square velocities of 5.04 and 2.91 × 10⁵ m/s. With one relaxation time, the current's spin polarisation is 11%, in favour of the majority spin.", "The remaining notes are on the crystal's structure and ground state.", "Another structure of this formula, one built by analogy with a form of Mn₃Fe, in space group P4/mmm, lies 15 meV per atom below the crystal.", "A non-collinear magnetic order, of which none was calculated, is likely to be lower.", "In its magnetic order, a distortion strains the crystal by up to 0.7% and shifts atoms by up to 0.07 Å, which is averaged out in the structure that is given."]}, "run_times": {"this_property": ["r²SCAN single point with band energies, 6 runs (8 atoms, 864 k-points, spin-polarised): from 12 s (bands at 320 k-points) to 25 s (bands at 435 k-points) on 16 vCPUs (AMD EPYC), summing to 2.1 min.", "BoltzTraP2, band interpolation and Boltzmann transport, 3 runs (8 atoms): from 7 s (15 bands, 135 irreducible k-points) to 10 s (16 bands, 869 irreducible k-points) on 4 vCPUs (Intel Xeon), summing to 25 s.", "Together these used 35 vCPU-minutes."]}}